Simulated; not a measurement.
{"formula": "MnS", "space_group": "F-43m", "property": "band gap", "method": {"name": "HSE06, without phonons or spin–orbit coupling", "program": "dft", "known_error": "In our tests on eight chalcogenides of divalent manganese, HSE06 missed the measured gap by 0.3 eV on average, and was about 1 eV too narrow in the one oxide."}, "notes": ["Whether the gap is direct is judged in the zone of the magnetic cell, which is 4 times as large as the crystal's primitive cell and folds its bands.", "Excitations within a partly filled d shell can absorb light far below this gap.", "The remaining notes are on the crystal's structure and ground state.", "r²SCAN can choose the wrong magnetic order, or give one to a crystal that really has none."], "caution": "The crystal's structure or ground state is in some doubt; see the notes after the results.", "structure": {"cell": {"a": 5.541}, "sites": [["Mn", "4a", 0, 0, 0], ["S", "4c", 0.25, 0.25, 0.25]], "relaxed_in": "r²SCAN", "starting_structure": "a measured one from the Crystallography Open Database"}, "values": {"band_gap_eV": 3.36, "gap_type": "indirect, but nearly direct", "least_direct_gap_eV": 3.38}, "ground_state": {"method": "r²SCAN", "program": "dft", "energy_above_hull_meV_per_atom": 0, "band_gap_eV": 2.08, "magnetic_order": "antiferromagnetic"}, "notes_on_the_results": {"notes": ["The remaining notes are on the crystal's structure and ground state.", "In its magnetic order, a distortion strains the crystal by up to 0.5%, which is averaged out in the structure that is given."]}, "run_times": {"this_property": ["HSE06 single point with band energies (8 atoms, 75 k-points, bands at 3 k-points, spin-polarised): 1.9 min on 16 vCPUs (Intel Xeon)."]}}